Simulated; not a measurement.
{"formula": "Pb2Bi2Te4S", "space_group": "P-3m1", "property": "band gap", "method": {"name": "HSE06, without phonons or spin–orbit coupling, but for the values that name the coupling", "program": "dft", "known_error": "In our tests on 56 compounds of Tl, Pb or Bi, HSE06 without spin–orbit coupling missed the measured gap by 0.5 eV on average, and was usually too wide."}, "notes": ["The change that spin–orbit coupling makes to the gap is from HSE06 made self-consistent with it.", "The gap with the coupling is the one to compare with measurement.", "In our tests on 16 gaps under 4 eV, HSE06 with the coupling was 0.2 eV narrower than measured on average, and it can be 1 eV narrower in an ionic crystal.", "The remaining notes are on the crystal's structure and ground state.", "The ground state's two gaps alone don't show whether spin–orbit coupling has inverted the bands."], "caution": "Some of these results are doubtful; see the notes after them.", "values": {"band_gap_eV": 0.96, "gap_type": "direct", "valence_top_at": "Γ", "conduction_bottom_at": "Γ", "least_direct_gap_eV": 0.96, "band_gap_with_spin_orbit_eV": 0.07, "least_direct_gap_with_spin_orbit_eV": 0.07}, "structure": {"cell": {"a": 4.394, "c": 17.651}, "sites": [["Pb", "2d", "1/3", "2/3", 0.0914], ["Bi", "2c", 0, 0, 0.3189], ["Te", "2d", "1/3", "2/3", 0.4154], ["Te", "2d", "1/3", "2/3", 0.797], ["S", "1a", 0, 0, 0]], "relaxed_in": "r²SCAN+rVV10", "starting_structure": "a calculated one, made by putting other elements into a structure from the Materials Project or the Crystallography Open Database and relaxing it with the learned potential PET-OMat"}, "ground_state": {"method": "r²SCAN+rVV10", "program": "dft", "energy_above_hull_meV_per_atom": 10, "band_gap_eV": 0.79, "band_gap_with_spin_orbit_eV": 0.09, "magnetic_order": "none"}, "notes_on_the_results": {"notes": ["In so narrow a gap the coupling may have inverted the bands, which this calculation doesn't check."]}, "run_times": {"this_property": ["HSE06 single point with band energies, 2 runs (9 atoms): 13 s (36 k-points, bands at 6 k-points) and 81 s (72 k-points, bands at 4 k-points) on 16 vCPUs (AMD EPYC).", "HSE06+SOC single point with band energies, 18 runs (9 atoms, 36 k-points): from 85 s (bands at 1 k-point) to 3.3 min (bands at 7 k-points) on 32 vCPUs, summing to 40 min.", "Together these used 22 vCPU-hours."]}}